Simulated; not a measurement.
{"formula": "TlHP2O7", "space_group": "P2_1/c", "property": "Seebeck coefficient against doping and temperature", "of": {"carriers": "holes"}, "method": {"name": "Boltzmann equation at a constant relaxation time, on HSE06's bands with spin–orbit coupling, as our own script fitted them to its levels and r²SCAN's", "program": "The DFT code and BoltzTraP2 26.3.1", "known_error": "In our only tests with gaps over 1 eV in r²SCAN, on three oxides and TiCoSb, whose gaps reach 2.2 eV, it fell short of all 14 measured coefficients, typically by a third. Our checks add no k-points between the lines that a note describes, so a value can occasionally be off by several times what they show, above all where many bands cross near an edge, as in a supercell."}, "notes": ["Each mass is that of one parabolic band with as many holes and the same conductivity or Seebeck coefficient.", "The values without an axis are for grains of all orientations side by side. In so low a symmetry the axes are the conductivity's principal ones, which are found anew at each doping and temperature.", "While one sign of carrier conducts, the coefficient depends on how the relaxation time changes with energy, and not on its length. The second set of values has scattering in proportion to the density of states, which in doped crystals missed measurements by more, nearly always falling short, and sometimes had the wrong sign.", "Doping only moves the Fermi level in the static crystal's bands, which is crude at 10²¹ per cm³. Phonon drag and polarons are left out, and whether the crystal can be so doped or so heated isn't calculated.", "The remaining notes are on the crystal's structure and ground state.", "The gap in r²SCAN is typically 20 to 30% too narrow, by our tests."], "caution": "Some of these results are doubtful; see the notes after them.", "structure": {"cell": {"a": 7.278, "b": 9.026, "c": 9.928, "beta": 119.35}, "sites": [["Tl", "4e", 0.0246, 0.2074, -0.0011], ["H", "4e", 0.444, 0.5558, 0.7892], ["P", "4e", 0.0606, 0.0067, 0.7358], ["P", "4e", 0.442, 0.6415, 0.2675], ["O", "4e", -0.0031, 0.5067, 0.3631], ["O", "4e", 0.0606, 0.1709, 0.7036], ["O", "4e", 0.0708, 0.0855, 0.4049], ["O", "4e", 0.2992, 0.5528, 0.3208], ["O", "4e", 0.3221, 0.7235, 0.6735], ["O", "4e", 0.3641, 0.1808, 0.0845], ["O", "4e", 0.4833, 0.5368, 0.1609]], "relaxed_in": "r²SCAN", "starting_structure": "a measured one from the Crystallography Open Database"}, "values": {"net_doping_per_cm3": [1e+18, 1e+19, 1e+20, 1e+21], "seebeck_coefficient_microvolt_per_K": {"300 K": [748, 550, 351, 154], "600 K": [789, 590, 392, 190], "900 K": [811, 612, 414, 213]}, "seebeck_coefficient_with_scattering_by_density_of_states_microvolt_per_K": {"300 K": [732, 534, 337, 150], "600 K": [798, 600, 402, 205], "900 K": [823, 625, 426, 227]}, "seebeck_coefficient_by_axis_microvolt_per_K": {"best conducting": {"300 K": [752, 553, 355, 158], "600 K": [784, 585, 386, 183], "900 K": [798, 600, 401, 197]}, "second": {"300 K": [null, null, null, null], "600 K": [null, null, null, null], "900 K": [null, null, null, null]}, "third": {"300 K": [null, null, null, null], "600 K": [823, 625, 427, 232], "900 K": [858, 660, 461, 263]}}, "conductivity_over_relaxation_time_1e18_per_ohm_m_s": {"300 K": [0.005, 0.05, 0.5, 4.6], "600 K": [0.0038, 0.038, 0.37, 3.5], "900 K": [0.003, 0.03, 0.3, 2.8]}, "conductivity_over_relaxation_time_by_axis_1e18_per_ohm_m_s": {"best conducting": {"300 K": [0.011, 0.1, 1.0, 9.7], "600 K": [0.0079, 0.079, 0.79, 7.3], "900 K": [0.0061, 0.061, 0.61, 5.6]}, "second": {"300 K": [null, null, null, null], "600 K": [null, null, null, null], "900 K": [null, null, null, null]}, "third": {"300 K": [null, null, null, null], "600 K": [0.00083, 0.0083, 0.083, 0.8], "900 K": [0.00082, 0.0082, 0.082, 0.81]}}, "fermi_level_below_the_valence_band_top_eV": {"300 K": [-0.17, -0.11, -0.05, 0.02], "600 K": [-0.39, -0.27, -0.15, -0.02], "900 K": [-0.62, -0.44, -0.26, -0.07]}, "conductivity_mass_in_electron_masses": {"300 K": [5.6, 5.6, 5.7, 6.2], "600 K": [7.5, 7.5, 7.5, 8.1], "900 K": [9.3, 9.3, 9.4, 10]}, "seebeck_mass_in_electron_masses": {"300 K": [7.2, 7.2, 7.1, 6.4], "600 K": [4.9, 4.9, 4.9, 4.4], "900 K": [3.9, 3.9, 3.9, 3.6]}, "highest_power_factor_over_relaxation_time_1e10_W_per_m_K2_s": {"300 K": 11, "600 K": 13, "900 K": 13}, "doping_at_that_power_factor_per_cm3": {"300 K": 7e+20, "600 K": 1e+21, "900 K": 1e+21}, "seebeck_coefficient_at_that_power_factor_microvolt_per_K": {"300 K": 181, "600 K": 194, "900 K": 213}, "gap_of_these_bands_eV": 3.79}, "ground_state": {"method": "r²SCAN", "program": "dft", "energy_above_hull_meV_per_atom": 0, "magnetic_order": "none"}, "notes_on_the_results": {"notes": ["The holes are so heavy that they may hop rather than move in bands, which the calculation assumes.", "The bands are r²SCAN's, corrected by a fit to HSE06's own levels at 36 k-points. Near the edges the fit misses a point that is left out of it by about 6 meV, on average.", "The bands have a gap of 3.79 eV, against a gap of 2.69 eV in r²SCAN with spin–orbit coupling.", "Within 0.3 eV of their top, the valence bands have maxima at a point near k = (0.5, 0.17, 0) (2 valleys), at the zone-boundary point k = (0, 0, 0.5) (one valley, 0.04 eV lower), at the zone-boundary point k = (0.5, 0, 0) (one valley, 0.12 eV lower) and at a point near k = (0.03, 0.5, 0.28) (2 valleys, 0.23 eV lower). Here k is in the reciprocal axes of the conventional cell. Valleys with a barrier of under 15 meV between them count as one. Where two bands cross, the interpolation can make the crossing look like a valley.", "The sums count the calculated bands' states within 1.2 eV of the band edges, with BoltzTraP2's limit on the Fermi function's argument (fd._FD_XMAX) set to 60. For the second set, our script finds the mean squared velocity at each energy in bins of 0.005 meV, on up to eight randomly shifted k-meshes.", "BoltzTraP2 interpolated the bands from 546 k-points that symmetry leaves distinct, and misses further points near the edges by about 1 meV. The crystal's lattice planes lie up to 9.0 Å apart, so each k-point near a band edge was put on a line of 12 across the zone, at right angles to those planes. As a check, the sums were repeated with lines of half as many, and with a Fourier series that is smoother from one line to the next, each time with other random shifts. That changes the given tables of Seebeck coefficients and conductivities by 5% or less, with a coefficient's size taken as at least 86 μV/K and at most 500. Any that it changes by over 5%, or doesn't give, is null, as is an axis's coefficient wherever its conductivity is. So is any mass or power factor that rests on one, or itself changes by over 10%, or whose best doping isn't settled.", "The highest power factor is sought among the dopings of 10¹⁷ to 10²¹ per cm³ that give the coefficient the carriers' own sign, and leave the Fermi level within 0.5 eV of the gap. At 900 K it is still rising at one of those limits."]}, "run_times": {"this_property": ["r²SCAN+SOC single point with band energies, 7 runs (44 atoms, 20 k-points): from 28 s (bands at 6 k-points) to 2.1 min (bands at 50 k-points) on 16 vCPUs (Intel Xeon), summing to 10 min.", "Gaussian-process model of a hybrid's correction to the bands, 3 runs: 1 s each on 4 vCPUs (AMD EPYC), summing to 3 s.", "HSE06+SOC single point with band energies, 5 runs (44 atoms, 8 k-points, bands at 6 k-points, light settings): 2.8 to 3.4 min each on 32 vCPUs (Intel Xeon), summing to 16 min.", "r²SCAN+SOC single point with band energies, 7 runs (44 atoms, 20 k-points): from 63 s (bands at 53 k-points) to 4.3 min (bands at 54 k-points) on 16 vCPUs (Intel Xeon), summing to 20 min.", "BoltzTraP2, band interpolation and Boltzmann transport, 3 runs (44 atoms, 22 bands): from 19 s (546 irreducible k-points) to 25 s (383 irreducible k-points) on 4 vCPUs (Intel Xeon), summing to 65 s.", "BoltzTraP2, band interpolation and search for valleys (44 atoms, 22 bands, 176 irreducible k-points): 3 s on 4 vCPUs (Intel Xeon).", "Together these used 17 vCPU-hours."]}}